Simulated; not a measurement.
{"series": "A free film of monoclinic (P2₁/c) HfO2 with (-111) faces, in a 2×1 cell, at its crystal's own lattice, bare", "what_changes": "the thickness", "about": "These values are gathered from the members' own records, and the series may have further members that aren't given here. A pair of members is compared in the methods that have both. The methods disagree on it if two put it in opposite orders, each by more than any stated margin, and it's otherwise too close to tell if one is within that margin. Signs are counted likewise. A percentage is null where the mean size is within the margin. Agreement between methods doesn't show that they're right.", "quantities": [{"quantity": "the mean surface energy of its two faces, in J/m²", "methods_and_checks": ["Single points, in VASP unless another code is named, on r²SCAN+rVV10 structures that the learned potential PET-MAD searched, at 0 K with static nuclei. One-shot HSE06 is HSE06's energy and levels on r²SCAN+rVV10's orbitals, without self-consistency. r²SCAN+rVV10's bare surface energies, as means over Wulff shapes, against 17 measured on oxides, nearly all by calorimetry on powders: 28% off on average (our mark is 25%), and 7 are too large in size; the changes between them are 79% off (mark 50%), and 37 of 49 go the right way. This missed our marks. The measurements disagree too: monoclinic ZrO2 has 3.45 J/m² by its heat of solution (Radha et al., 2009), and 1.93 by that of adsorbing water (Drazin and Castro, 2015). r²SCAN+rVV10's shifts of the outer atoms, against 18 from diffraction on TiO2, Al2O3, MgO and ZnO: 64% off on average (our mark is 40%), and 12 are too large in size; 16 of 18 have the right sign. This missed our marks. A search with twice the effort, from another seed, found a lower form, by over 0.02 J/m², in 0 of 40 bare films that keep their phase. The largest gain was 0.00 J/m², or 0% of their mean surface energy. The records give the forms so found, but a film with no such start may have missed as much."], "members": [{"member": "5 layers", "r²SCAN+rVV10": 1.505, "r²SCAN": 1.263, "PBEsol": 1.179, "LDA": 1.398, "one-shot HSE06": 1.131}, {"member": "6 layers", "r²SCAN+rVV10": 1.505, "r²SCAN": 1.261, "PBEsol": 1.178, "LDA": 1.396, "one-shot HSE06": 1.129}], "agreement": {"margin": 0.02, "all methods": {"on_each_member's_sign": {"agree": 2, "disagree": 0}, "on_each_pair's_order": {"agree": 0, "disagree": 0, "too_close_to_tell": 1}}, "r²SCAN against r²SCAN+rVV10": {"on_each_member's_sign": {"agree": 2, "disagree": 0}, "on_each_pair's_order": {"agree": 0, "disagree": 0, "too_close_to_tell": 1}, "mean_difference": -0.243, "mean_absolute_difference_as_percent_of_the_mean_size": 16.1, "mean_absolute_difference_in_changes_between_members_as_percent_of_their_mean_size": null}, "PBEsol against r²SCAN+rVV10": {"on_each_member's_sign": {"agree": 2, "disagree": 0}, "on_each_pair's_order": {"agree": 0, "disagree": 0, "too_close_to_tell": 1}, "mean_difference": -0.326, "mean_absolute_difference_as_percent_of_the_mean_size": 21.7, "mean_absolute_difference_in_changes_between_members_as_percent_of_their_mean_size": null}, "LDA against r²SCAN+rVV10": {"on_each_member's_sign": {"agree": 2, "disagree": 0}, "on_each_pair's_order": {"agree": 0, "disagree": 0, "too_close_to_tell": 1}, "mean_difference": -0.108, "mean_absolute_difference_as_percent_of_the_mean_size": 7.2, "mean_absolute_difference_in_changes_between_members_as_percent_of_their_mean_size": null}, "one-shot HSE06 against r²SCAN+rVV10": {"on_each_member's_sign": {"agree": 2, "disagree": 0}, "on_each_pair's_order": {"agree": 0, "disagree": 0, "too_close_to_tell": 1}, "mean_difference": -0.375, "mean_absolute_difference_as_percent_of_the_mean_size": 24.9, "mean_absolute_difference_in_changes_between_members_as_percent_of_their_mean_size": null}}}, {"quantity": "the film's energy over the compound's usual crystal, in meV per cation", "methods_and_checks": ["Single points, in VASP unless another code is named, on r²SCAN+rVV10 structures that the learned potential PET-MAD searched, at 0 K with static nuclei. One-shot HSE06 is HSE06's energy and levels on r²SCAN+rVV10's orbitals, without self-consistency. r²SCAN+rVV10's bare surface energies, as means over Wulff shapes, against 17 measured on oxides, nearly all by calorimetry on powders: 28% off on average (our mark is 25%), and 7 are too large in size; the changes between them are 79% off (mark 50%), and 37 of 49 go the right way. This missed our marks. The measurements disagree too: monoclinic ZrO2 has 3.45 J/m² by its heat of solution (Radha et al., 2009), and 1.93 by that of adsorbing water (Drazin and Castro, 2015). r²SCAN+rVV10's shifts of the outer atoms, against 18 from diffraction on TiO2, Al2O3, MgO and ZnO: 64% off on average (our mark is 40%), and 12 are too large in size; 16 of 18 have the right sign. This missed our marks. A search with twice the effort, from another seed, found a lower form, by over 0.02 J/m², in 0 of 40 bare films that keep their phase. The largest gain was 0.00 J/m², or 0% of their mean surface energy. The records give the forms so found, but a film with no such start may have missed as much."], "members": [{"member": "5 layers", "r²SCAN+rVV10": 409.2, "r²SCAN": 343.4, "PBEsol": 320.6, "LDA": 380.0, "one-shot HSE06": 307.5}, {"member": "6 layers", "r²SCAN+rVV10": 340.9, "r²SCAN": 285.8, "PBEsol": 266.9, "LDA": 316.3, "one-shot HSE06": 255.7}], "agreement": {"margin": 3.0, "all methods": {"on_each_member's_sign": {"agree": 2, "disagree": 0}, "on_each_pair's_order": {"agree": 1, "disagree": 0}}, "r²SCAN against r²SCAN+rVV10": {"on_each_member's_sign": {"agree": 2, "disagree": 0}, "on_each_pair's_order": {"agree": 1, "disagree": 0}, "mean_difference": -60.4, "mean_absolute_difference_as_percent_of_the_mean_size": 16.1, "mean_absolute_difference_in_changes_between_members_as_percent_of_their_mean_size": 15.7}, "PBEsol against r²SCAN+rVV10": {"on_each_member's_sign": {"agree": 2, "disagree": 0}, "on_each_pair's_order": {"agree": 1, "disagree": 0}, "mean_difference": -81.3, "mean_absolute_difference_as_percent_of_the_mean_size": 21.7, "mean_absolute_difference_in_changes_between_members_as_percent_of_their_mean_size": 21.4}, "LDA against r²SCAN+rVV10": {"on_each_member's_sign": {"agree": 2, "disagree": 0}, "on_each_pair's_order": {"agree": 1, "disagree": 0}, "mean_difference": -26.9, "mean_absolute_difference_as_percent_of_the_mean_size": 7.2, "mean_absolute_difference_in_changes_between_members_as_percent_of_their_mean_size": 6.7}, "one-shot HSE06 against r²SCAN+rVV10": {"on_each_member's_sign": {"agree": 2, "disagree": 0}, "on_each_pair's_order": {"agree": 1, "disagree": 0}, "mean_difference": -93.4, "mean_absolute_difference_as_percent_of_the_mean_size": 24.9, "mean_absolute_difference_in_changes_between_members_as_percent_of_their_mean_size": 24.2}}}, {"quantity": "the film's gap, in eV", "methods_and_checks": ["Single points, in VASP unless another code is named, on r²SCAN+rVV10 structures that the learned potential PET-MAD searched, at 0 K with static nuclei. One-shot HSE06 is HSE06's energy and levels on r²SCAN+rVV10's orbitals, without self-consistency. The crystals' ionisation energies in HSE06, one-shot or self-consistent, against 9 from photoemission on oxides and GaN: 7% off on average (our mark is 10%), and 3 are too large in size; the changes between them are 71% off (mark 50%), and 24 of 27 go the right way. This missed our marks. A search with twice the effort, from another seed, found a lower form, by over 0.02 J/m², in 0 of 40 bare films that keep their phase. The largest gain was 0.00 J/m², or 0% of their mean surface energy. The records give the forms so found, but a film with no such start may have missed as much. One-shot gaps are wider than self-consistent ones by 10% in TiO2, 32% in CeO2, and within 5% of them in our other compounds that had both."], "members": [{"member": "5 layers", "r²SCAN+rVV10": 4.22, "one-shot HSE06": 5.44}, {"member": "6 layers", "r²SCAN+rVV10": 4.18, "one-shot HSE06": 5.4}], "agreement": {"margin": 0.05, "one-shot HSE06 against r²SCAN+rVV10": {"on_each_member's_sign": {"agree": 2, "disagree": 0}, "on_each_pair's_order": {"agree": 0, "disagree": 0, "too_close_to_tell": 1}, "mean_difference": 1.22, "mean_absolute_difference_as_percent_of_the_mean_size": 29.0, "mean_absolute_difference_in_changes_between_members_as_percent_of_their_mean_size": null}}}, {"quantity": "the crystal's ionisation energy through the film's faces, as their mean, in eV", "methods_and_checks": ["Single points, in VASP unless another code is named, on r²SCAN+rVV10 structures that the learned potential PET-MAD searched, at 0 K with static nuclei. One-shot HSE06 is HSE06's energy and levels on r²SCAN+rVV10's orbitals, without self-consistency. The crystals' ionisation energies in HSE06, one-shot or self-consistent, against 9 from photoemission on oxides and GaN: 7% off on average (our mark is 10%), and 3 are too large in size; the changes between them are 71% off (mark 50%), and 24 of 27 go the right way. This missed our marks. A search with twice the effort, from another seed, found a lower form, by over 0.02 J/m², in 0 of 40 bare films that keep their phase. The largest gain was 0.00 J/m², or 0% of their mean surface energy. The records give the forms so found, but a film with no such start may have missed as much. One-shot gaps are wider than self-consistent ones by 10% in TiO2, 32% in CeO2, and within 5% of them in our other compounds that had both."], "members": [{"member": "5 layers", "r²SCAN+rVV10": 7.29, "one-shot HSE06": 8.02}, {"member": "6 layers", "r²SCAN+rVV10": 7.29, "one-shot HSE06": 8.02}], "agreement": {"margin": 0.05, "one-shot HSE06 against r²SCAN+rVV10": {"on_each_member's_sign": {"agree": 2, "disagree": 0}, "on_each_pair's_order": {"agree": 0, "disagree": 0, "too_close_to_tell": 1}, "mean_difference": 0.73, "mean_absolute_difference_as_percent_of_the_mean_size": 10.0, "mean_absolute_difference_in_changes_between_members_as_percent_of_their_mean_size": null}}}, {"quantity": "the mean surface stress, in N/m", "methods_and_checks": ["Single points, in VASP unless another code is named, on r²SCAN+rVV10 structures that the learned potential PET-MAD searched, at 0 K with static nuclei. One-shot HSE06 is HSE06's energy and levels on r²SCAN+rVV10's orbitals, without self-consistency. It hasn't been checked against measurements. A search with twice the effort, from another seed, found a lower form, by over 0.02 J/m², in 0 of 40 bare films that keep their phase. The largest gain was 0.00 J/m², or 0% of their mean surface energy. The records give the forms so found, but a film with no such start may have missed as much."], "members": [{"member": "5 layers", "r²SCAN+rVV10": 3.21}, {"member": "6 layers", "r²SCAN+rVV10": 3.17}]}]}